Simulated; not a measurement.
{"formula": "BaCoO2Cl", "space_group": "Cmcm", "property": "altermagnetism and spin splitting", "method": {"name": "r²SCAN+U (U = 2.3 eV on Co)", "program": "dft", "known_error": "Its classing of a given order agreed with a second analysis for all 137 antiferromagnets in our tests, so it is as sure as the calculated order and structure."}, "notes": ["The remaining notes are on the crystal's structure and ground state.", "In our tests on oxides, the gap in r²SCAN with a U missed measured ones by 0.5 eV on average, and was about as often too wide as too narrow.", "r²SCAN+U can choose the wrong magnetic order, or give one to a crystal that really has none."], "values": {"is_altermagnet": false, "largest_spin_moment_within_a_sphere_μB": 1.73}, "structure": {"cell": {"a": 5.758, "b": 13.329, "c": 5.39}, "sites": [["Ba", "4c", 0, 0.1279, 0.25], ["Co", "4c", 0, 0.4914, 0.25], ["O", "8e", 0.286, 0, 0], ["Cl", "4c", 0, 0.7452, 0.25]], "relaxed_in": "r²SCAN+U (U = 2.3 eV on Co)", "starting_structure": "a calculated one from the Alexandria database"}, "ground_state": {"method": "r²SCAN+U", "program": "dft", "energy_above_hull_meV_per_atom": 18, "magnetic_order": "antiferromagnetic"}, "notes_on_the_results": {"notes": ["In the calculated order, spins are opposed in all of the Co–Co pairs at 2.70 Å. The real crystal's pattern can be another.", "It isn't an altermagnet, since an inversion takes one spin's atoms to the other's, which makes the two spins' bands the same at every k-point. None of the orders that were searched is one."]}}